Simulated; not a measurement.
{"formula": "C6H4CsNO3", "space_group": "P2_1/c", "property": "band gap under pressure", "method": {"name": "r²SCAN+rVV10, from cells of slightly less and more volume with the shape and atoms relaxed, at 0 K", "program": "dft", "known_error": "In our tests of r²SCAN on nine mostly stiff crystals without moments, the gap's dE/d ln V was on average 1.0 eV from the measured one and its dE/dP 7 meV per GPa, though a soft crystal's error per GPa can be many times that."}, "notes": ["The remaining notes are on the crystal's structure and ground state.", "The gap in r²SCAN+rVV10 is typically 20 to 30% too narrow, by our tests."], "caution": "Some of these results are doubtful; see the notes after them.", "values": {"gap_slope_with_pressure_meV_per_GPa": -59.1, "gap_slope_with_log_volume_eV": 1.01, "least_direct_gap_slope_with_log_volume_eV": 0.72, "hydrostatic_bulk_modulus_GPa": 17.2}, "structure": {"cell": {"a": 8.124, "b": 7.637, "c": 11.691, "beta": 91.81}, "sites": [["Cs", "4e", 0.0095, 0.1448, 0.1293], ["C", "4e", 0.2112, 0.6348, 0.1298], ["C", "4e", 0.2638, 0.1539, 0.3862], ["C", "4e", 0.337, 0.0095, 0.3405], ["C", "4e", 0.3615, 0.2038, 0.93], ["C", "4e", 0.397, 0.6327, 0.1226], ["C", "4e", 0.4906, 0.0041, 0.6632], ["O", "4e", 0.1438, 0.4945, 0.1576], ["O", "4e", 0.1415, 0.7204, 0.6112], ["O", "4e", 0.3035, 0.0677, 0.9731], ["N", "4e", 0.4704, 0.7235, 0.5788], ["H", "4e", 0.131, 0.1659, 0.3904], ["H", "4e", 0.2613, 0.5952, 0.8044], ["H", "4e", 0.3979, 0.6213, 0.5483], ["H", "4e", 0.4294, 0.1172, 0.6975]], "relaxed_in": "r²SCAN+rVV10", "starting_structure": "a measured one from the Crystallography Open Database"}, "ground_state": {"method": "r²SCAN+rVV10", "program": "dft", "energy_above_hull_meV_per_atom": 153, "band_gap_eV": 2.98, "magnetic_order": "none"}, "notes_on_the_results": {"notes": ["With 2% less and more volume (steps of 0.02 in ln V), and the shape and atoms relaxed, the pressure changes by +0.37 and −0.31 GPa, which is a bulk modulus of 17.2 GPa. Each 1% of volume changes a by 0.08%, b by 0.16% and c by 0.76%, and the angles too.", "The r²SCAN+rVV10 gap changes by −20 meV when squeezed and by +20 meV when stretched, so dE/d ln V is 1.01 eV and dE/dP is −59.1 meV per GPa.", "The least direct gap changes by −15 meV when squeezed and by +14 meV when stretched, so its dE/d ln V is 0.72 eV and its dE/dP is −42.0 meV per GPa.", "A slope of under 1 eV in the volume is within the method's error, so even its sign is unsure.", "The remaining notes are on the crystal's structure and ground state.", "Its volume ends 5% smaller than in the measured structure from which it began."]}, "run_times": {"this_property": ["r²SCAN+rVV10 relaxation in a fixed cell, 7 runs (60 atoms, 60 k-points): from 33 s (2 steps) to 80 s (7 steps) on 16 vCPUs (AMD EPYC), summing to 6.9 min.", "r²SCAN+rVV10 single point with band energies, 3 runs (60 atoms, 18 k-points): from 16 s (bands at 26 k-points) to 19 s (bands at 25 k-points) on 16 vCPUs (AMD EPYC), summing to 52 s.", "Together these used 2.1 vCPU-hours."]}}